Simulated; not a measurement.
{"step": "Al(Me-amd)(C2H5)* → Al(C2H5)* + Me-amd*", "abbreviations": {"Me-amd": "N,N'-dimethylacetamidinate, C4H9N2"}, "face": "θ-CuAl₂(001)", "about": "Part of a network of reactions for the thermal atomic layer deposition of CuAl2 on itself. The slab was cut from the crystal at rev-vdW-DF2's lattice (a = 6.044, c = 4.870 Å), and is 7.1 Å thick, with its lowest 55% of atoms held and Al outermost. In rev-vdW-DF2 it had the lowest surface energy of 29 endings of 9 low-index faces that aren't polar, each in its smallest cell, at chemical potentials midway between those of the film's equilibria with its two neighbouring solids. In rev-vdW-DF2's tests of this slab with Cl, CO and an adatom, a finer k-mesh than the energies' moved an energy of adsorption by up to 0.07 eV (5.8%), a wider cell (where the site was the same) by 0.02 eV (1.8%), and more held layers by 0.10 eV (8.0%), where the percentages are of those energies' mean size. The film is taken to be this form of the crystal, though it may grow in another, or be amorphous.", "method": "Plane-wave PAW DFT in our DFT code. rev-vdW-DF2 made the structures and vibrations, from starts that learned potentials proposed, and r²SCAN+rVV10, optB88-vdW and RPBE are single points on those structures. optB88-vdW is close kin to rev-vdW-DF2, so their agreement shows little, and RPBE has no dispersion, so it binds large fragments too weakly. A star marks what is adsorbed. Each fragment is alone in its cell on a clean face, where a film that grows is crowded and rough. Energies are electronic, with no zero-point energy unless they say so. The slab is Al64Cu24, with its lowest 48 atoms held, in a cell of 1.46 nm² by 25 Å, with a dipole correction. Its k-mesh is 3×3 for structures and 3×3 for energies, which are extrapolated from a Gaussian smearing of 0.2 eV. Each energy had a search for lower electronic states. rev-vdW-DF2's also tested for a magnet, and the other methods have spin only where it found one. Wavenumbers are with the slab held still, so by the reduced mass the stretch of a bond to one of its atoms is too low, by up to about half where that atom is much the lighter. Reactants and products are each at their lowest found, and apart, from runs that aren't among those timed here. Atoms count as bonded within 1.22 times the sum of their covalent radii plus 0.1 Å, and hollows of different stacking aren't told apart.", "search": "The learned potential PET-MAD began 32 scans, and refined the lowest, which it also tried at 24 other places. Another learned potential climbed from 32 copies of the lowest tops. DFT tried 2 of the lowest paths, and a lower one may exist. Moves between sites and conformers are taken to be faster than the step. One calculator jumped between all these structures, which is the likely cause of any warning on its trajectory's energy.", "known_errors": ["Against 15 barriers of small molecules on Ru, Rh, Ir and NiAl, derived from measurements (three are those of functionals that match molecular beams, one of them RPBE), the mean absolute error was 0.41 eV (46% of the mean size) in rev-vdW-DF2, 0.50 (55%) in r²SCAN+rVV10, 0.35 (39%) in optB88-vdW and 0.16 (18%) in RPBE. On average rev-vdW-DF2 put the 7 from the gas 0.56 eV (77%) too low, the 5 splittings on the surface 0.29 eV (31%) too low and the 3 recombinations 0.28 eV (22%) too high. In rev-vdW-DF2, 29 differences between them of over 0.2 eV (0.87 on average) were 58% off, and 86% had the right sign. So rev-vdW-DF2 missed our pass mark (0.2 eV and 25%, with differences under 50% off and 85% right in sign). RPBE met it. Trends between faces are barely tested. No measured case had a halogen, a precursor or a large ligand, or was on Mo or a silicide.", "In all 26 whole reactions that were checked against tabulated enthalpies (of metal halides, carbonyls and RuO₄), all four methods put the way from the gaseous precursor to the film too far uphill, by a mean 1.6 to 1.9 eV a molecule (47% to 57% of the mean size). Their spread doesn't show this error, and how it's shared among the steps is unknown.", "A random 162 steps were searched again on PET-MAD alone, about three times as hard and from another seed. In rev-vdW-DF2 its top was over 0.1 eV lower (about 14% of a typical barrier) in 24, and that much higher in 11. Only 10 of the lower ones were converged saddles that lead to the products, and those were at most 0.5 eV lower.", "As a test of the program alone, VASP made r²SCAN+rVV10 single points on the same structures for 1099 steps of smaller fragments without spin. Its barriers differed from our DFT code's by a mean 0.004 eV (0.6% of their mean size), and by at most 0.03."], "outcome": "The top is a saddle that was converged on DFT's forces, with a negative curvature along its mode. DFT relaxations from its two sides gave the structures before and after it. Those could stop at 0.05 eV/Å, so either may be a shelf and no true minimum. It's the highest point of a path of several stages, not all of which DFT followed.", "top_above_the_reactants_eV": {"r²SCAN+rVV10": 0.85, "RPBE": 0.94}, "reaction_energy_eV": {"rev-vdW-DF2": 0.24, "r²SCAN+rVV10": 0.18, "optB88-vdW": 0.35, "RPBE": -0.19, "range": "0.54 eV, 225% of their mean size (0.17 eV without RPBE)", "signs": "differ, but only by RPBE's"}, "rates": {"about": "By transition-state theory, at kT/h over the highest in free energy of the top and the two sides, with no tunnelling, diffusion or count of equivalent paths. Where two fragments meet, a constant is per site, and is to be multiplied by both coverages. The adsorbate's atoms vibrate harmonically on a rigid slab, with imaginary modes and those under 50 cm⁻¹ raised to that, which understates the entropy of what is loosely bound.", "°C": [200, 300, 400], "forward": {"rev-vdW-DF2_zero_point_change_to_the_top_eV": -0.05, "rev-vdW-DF2_prefactor_over_the_top_at_300_°C_per_s": "7.2e+12", "log10_rate_constant_per_s": {"rev-vdW-DF2": [4.2, 5.7, 6.8], "r²SCAN+rVV10": [4.2, 5.8, 6.9], "optB88-vdW": [4.1, 5.7, 6.8], "RPBE": [3.3, 5.0, 6.2], "range": [0.9, 0.8, 0.7], "range_without_RPBE": [0.1, 0.1, 0.1]}}, "backward": {"rev-vdW-DF2_zero_point_change_to_the_top_eV": -0.06, "rev-vdW-DF2_prefactor_over_the_top_at_300_°C_per_s": "7.2e+10", "log10_rate_constant_per_s": {"rev-vdW-DF2": [4.9, 5.9, 6.6], "r²SCAN+rVV10": [4.3, 5.4, 6.2], "optB88-vdW": [6.0, 6.8, 7.4], "RPBE": [-0.6, 1.4, 2.8], "range": [6.6, 5.4, 4.6], "range_without_RPBE": [1.7, 1.4, 1.2]}}}, "in_rev-vdW-DF2": {"apart": {"Al(Me-amd)(C2H5)*": "Al to 3 Al; N to 1 Al (×2); C to 1 Al", "Al(C2H5)*": "Al to 4 Al and 1 Cu", "Me-amd*": "N to 1 Al (×2)"}, "along_the_path": {"before": {"eV_against_the_top_on_the_structures_mesh": -0.49, "parting_Al1–N13_Å": 2.01, "bonded": "Al to 4 Al and 1 Cu; N to 1 Al; C to 1 Al; N to 2 Al"}, "top": {"eV_against_the_top_on_the_structures_mesh": 0.0, "parting_Al1–N13_Å": 3.52, "bonded": "Al to 2 Al and 1 Cu; N to 1 Al; C to 1 Al; N to 2 Al"}, "after": {"eV_against_the_top_on_the_structures_mesh": -0.67, "parting_Al1–N13_Å": 4.97, "bonded": "Al to 4 Al; N to 2 Al (×2); C to 2 Al"}}, "at_the_top": {"bonds_to_the_slab_Å": {"Al1–Al(s)": [2.54, 2.56], "Al1–Cu(s)": [2.62], "N13–Al(s)": [1.89], "C14–Al(s)": [2.04], "N19–Al(s)": [1.96, 2.06]}, "own_bonds_Å": {"Al1–C2": 1.99, "C2–C5": 1.53, "C9–N13": 1.46, "N13–C14": 1.47, "C14–C15": 1.53, "C14–N19": 1.53, "N19–C20": 1.49}, "bader_charge_e": "not given, as its basins were doubtful", "work_function_eV": {"clean": 4.06, "with_it": 3.76}, "d_band_centre_of_the_bonded_atoms_when_clean_eV": -3.8, "largest_move_of_a_slab_atom_Å": 0.63, "wavenumbers_cm-1": "35 38 66 89 140 147 149 153 163 202 207 223 226 239 255 273 274 306 316 346 362 510 556 567 582 673 718 794 891 924 953 979 1013 1028 1058 1074 1091 1106 1129 1145 1170 1208 1349 1359 1371 1392 1402 1416 1425 1434 1442 1445 1447 1449 1459 2858 2913 2915 2916 2922 2923 2969 2972 2972 2980 2983 2986 2990 3004", "structure_Å": "Al1 0.00 0.00 1.57; C2 0.40 -0.03 3.52; H3 -0.51 -0.45 3.99; H4 0.49 1.00 3.90; C5 1.63 -0.86 3.90; H6 2.55 -0.47 3.43; H7 1.53 -1.91 3.57; H8 1.80 -0.88 4.99; C9 2.37 2.83 3.23; H10 3.19 3.56 3.41; H11 2.82 1.83 3.20; H12 1.70 2.86 4.12; N13 1.66 3.08 1.98; C14 0.98 4.37 1.82; C15 1.13 5.33 3.00; H16 0.75 4.93 3.95; H17 2.18 5.61 3.15; H18 0.58 6.27 2.79; N19 -0.51 4.18 1.49; C20 -1.31 3.74 2.66; H21 -2.32 3.43 2.33; H22 -0.83 2.87 3.15; H23 -1.43 4.55 3.40; Cu(s) 0.39 0.92 -0.86; Al(s) -2.09 -0.10 0.14; Al(s) 1.46 -1.31 -0.07; Al(s) 2.31 2.19 0.45; Al(s) 1.73 5.26 0.14; Al(s) -1.38 5.64 0.33; Al(s) -0.65 2.95 -0.04"}}, "doubts": ["Some of these results are doubtful; see the notes after them."], "notes_on_the_results": {"doubts": ["On a rigid slab the saddle has no imaginary mode, so its lowest one is left out of the rates."]}, "run_times": ["a search for a fragment's poses with the learned potential PET-MAD (111 atoms): 1,394 s on 16 vCPUs (Intel Xeon).", "a search for a step's saddles with the learned potential PET-MAD (111 atoms): 2,054 s on 16 vCPUs (AMD EPYC).", "rev-vdW-DF2 search for a saddle and its ends in our DFT code, with the learned potential PET-MAD choosing the steps (111 atoms): 1,700 s on 16 vCPUs (AMD EPYC).", "rev-vdW-DF2 relaxation of a slab in our DFT code (88 atoms): 45 s on 16 vCPUs (AMD EPYC).", "rev-vdW-DF2 single point on a slab in our DFT code, with a search for lower electronic states, 3 runs (88 to 111 atoms): 29 to 862 s each on 16 vCPUs (AMD EPYC, Intel Xeon).", "r²SCAN+rVV10 single point on a slab in our DFT code, with a search for lower electronic states, 2 runs (88 to 111 atoms): 112 to 184 s each on 16 vCPUs (AMD EPYC).", "optB88-vdW single point on a slab in our DFT code, with a search for lower electronic states, 2 runs (88 to 111 atoms): 32 to 52 s each on 16 vCPUs (AMD EPYC).", "RPBE single point on a slab in our DFT code, with a search for lower electronic states, 2 runs (88 to 111 atoms): 34 to 38 s each on 16 vCPUs (AMD EPYC).", "searches for saddles and their ends with a learned potential, and not DFT (111 atoms): 36 s on one shared H100.", "rev-vdW-DF2 force constants of an adsorbate by finite differences in our DFT code, 4 runs (111 atoms): 777 to 2,749 s each on 16 vCPUs (AMD EPYC, Intel Xeon)."]}